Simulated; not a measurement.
{"formula": "RbKTeO3", "space_group": "P321", "property": "spin–orbit splittings at the band edges", "method": {"name": "r²SCAN with spin–orbit coupling", "program": "dft", "known_error": "In our tests on 11 semiconductors with no atom heavier than tellurium, r²SCAN's split-off energies were typically 5% under the measured ones (in Carrier and Wei, arXiv:cond-mat/0403409), while its gaps are usually too narrow, and its spin splittings have had only one test against measurement (Sakano et al., arXiv:1205.3005)."}, "notes": ["The bands, and so the gap, were made self-consistent with spin–orbit coupling, with no atom moved.", "The remaining notes are on the crystal's structure and ground state.", "The gap in r²SCAN is typically 20 to 30% too narrow, by our tests."], "values": {"r²SCAN_gap_without_the_coupling_eV": 3.89, "r²SCAN_gap_with_the_coupling_eV": 3.88, "valence_top_at": "A", "conduction_bottom_at": "K", "valence_spin_splitting_meV": 0, "valence_spin_splitting_coefficient_α_eV_Å": "under 0.05", "conduction_spin_splitting_meV": 0}, "structure": {"cell": {"a": 6.359, "c": 7.31}, "sites": [["Rb", "2d", "1/3", "2/3", 0.1313], ["K", "1a", 0, 0, 0], ["K", "1b", 0, 0, 0.5], ["Te", "2d", "1/3", "2/3", 0.6484], ["O", "6g", 0.1446, 0.3703, 0.7647]], "relaxed_in": "r²SCAN", "starting_structure": "a calculated one from the Open Quantum Materials Database"}, "ground_state": {"method": "r²SCAN", "program": "dft", "energy_above_hull_meV_per_atom": 0, "magnetic_order": "none"}, "notes_on_the_results": {"notes": ["Without the coupling, neither edge is a threefold level that lies clear of the other bands, so no split-off energy is given.", "Spins at the valence edge: the band's two branches lie within 1 meV of each other. Near A they have no splitting that is linear in k, or one with a coefficient under 0.05 eV Å.", "Spins at the conduction edge: the band's two branches lie within 1 meV of each other. The edge is a valley away from the k-points at which time reversal makes them meet, so it has no linear coefficient."]}, "run_times": {"this_property": ["r²SCAN+SOC single point with band energies (12 atoms, 48 k-points, with a search for the band edges over many further k-points): 44 s on 16 vCPUs (Intel Xeon)."]}}